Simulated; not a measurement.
{"formula": "CaCuMg14O16", "space_group": "Pmmm", "property": "band gap", "method": {"name": "HSE06, without phonons or spin–orbit coupling", "program": "dft", "known_error": "In our tests on nine magnetic oxides of copper, HSE06's gap was always wider than the measured one, by 1.4 eV on average."}, "notes": ["Excitations within a partly filled d shell can absorb light far below this gap.", "The remaining notes are on the crystal's structure and ground state.", "r²SCAN can choose the wrong magnetic order, or give one to a crystal that really has none."], "caution": "The crystal's structure or ground state is in some doubt; see the notes after the results.", "values": {"band_gap_eV": 3.41, "gap_type": null, "least_direct_gap_eV": null, "sizes_of_the_largest_moments_within_atomic_spheres_μB": {"Cu": 0.74}}, "structure": {"cell": {"a": 4.269, "b": 8.41, "c": 8.581}, "sites": [["Ca", "1a", 0, 0, 0], ["Cu", "1e", 0, 0.5, 0], ["Mg", "1c", 0, 0, 0.5], ["Mg", "1g", 0, 0.5, 0.5], ["Mg", "2o", 0.5, 0.2577, 0], ["Mg", "2p", 0.5, 0.251, 0.5], ["Mg", "2s", 0.5, 0, 0.2563], ["Mg", "2t", 0.5, 0.5, 0.2515], ["Mg", "4u", 0, 0.2552, 0.2553], ["O", "1b", 0.5, 0, 0], ["O", "1d", 0.5, 0, 0.5], ["O", "1f", 0.5, 0.5, 0], ["O", "1h", 0.5, 0.5, 0.5], ["O", "2m", 0, 0.2682, 0], ["O", "2n", 0, 0.2501, 0.5], ["O", "2q", 0, 0, 0.2625], ["O", "2r", 0, 0.5, 0.2631], ["O", "4v", 0.5, 0.2501, 0.249]], "relaxed_in": "r²SCAN", "starting_structure": "a calculated one from the Materials Project"}, "ground_state": {"method": "r²SCAN", "program": "dft", "energy_above_hull_meV_per_atom": 48, "band_gap_eV": 0.89, "magnetic_order": "antiferromagnetic"}, "notes_on_the_results": {"notes": ["Whether the gap is direct is left open, since the calculated cell, of 64 atoms, is nearly 32 copies of a smaller one, whose bands it folds together.", "The remaining notes are on the crystal's structure and ground state.", "Learned potentials relaxed some other structures of this formula and put them higher, and DFT didn't calculate them, so one may still be lower."]}, "run_times": {"this_property": ["HSE06 single point with band energies (64 atoms, 2×2×2 k-mesh, bands at 1 k-point, spin-polarised): 60 s on 32 vCPUs (AMD EPYC)."]}}